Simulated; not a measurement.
{"formula": "TlMn4O8", "space_group": "C2/m", "property": "band gap", "method": {"name": "HSE06, without phonons or spin–orbit coupling", "program": "The DFT code, with its own PAW data", "known_error": "In our tests on 44 magnetic insulators of 3d metals, HSE06 missed the measured gap, mostly an edge of absorption, by 0.7 eV on average, and was usually too wide."}, "notes": ["Spin–orbit coupling, which is left out, may narrow or close this gap.", "In our tests on 202 insulators with thallium, it took 0.15 eV off the gap in the median, and up to 1.0.", "HSE06 can hold up moments and open a false gap in a compound that is really a metal, as many with one d electron or a mixed valence are.", "HSE06 with spin–orbit coupling isn't set up here for magnets.", "The remaining notes are on the crystal's structure and ground state.", "r²SCAN+U can choose the wrong magnetic order, or give one to a crystal that really has none."], "caution": "The crystal's structure or ground state is in some doubt; see the notes after the results.", "values": {"band_gap_eV": 0.4, "gap_type": null, "least_direct_gap_eV": null, "band_gap_with_spin_orbit_eV": null, "sizes_of_the_largest_moments_within_atomic_spheres_μB": {"Mn": 3.47}}, "structure": {"cell": {"a": 10.19, "b": 5.723, "c": 8.348, "beta": 125.85}, "sites": [["Tl", "2a", 0, 0, 0], ["Mn", "4h", 0, 0.2509, 0.5], ["Mn", "4i", 0.2535, 0, 0.5061], ["O", "4i", 0.022, 0, 0.3636], ["O", "4i", 0.4815, 0, 0.6404], ["O", "8j", 0.2471, 0.2533, 0.649]], "relaxed_in": "r²SCAN+U (U = 1.7 eV on Mn)", "starting_structure": "a calculated one from the Alexandria database"}, "ground_state": {"method": "r²SCAN+U", "program": "dft", "energy_above_hull_meV_per_atom": 57, "band_gap_eV": 0.0, "band_gap_with_spin_orbit_eV": 0.0, "magnetic_order": "ferromagnetic", "kind_of_order_is_decided_in_this_method": false}, "notes_on_the_results": {"notes": ["By itself the majority spin has a gap of 0.40 eV, and the minority spin one of 3.38.", "The band edges were sought over the whole zone, but the least direct gap wasn't.", "HSE06's state is the lowest that the DFT code found in a search among other orbitals, spin states and valences, in the ground state's cell and magnetic order.", "It lies 7.4 meV per atom below the state that HSE06 reaches without a search, which has no gap.", "Atoms of Mn whose moments are alike in size in r²SCAN+U, at about 3.12 μB, have from 2.97 to 3.47 μB in it.", "Its electrons have less symmetry than the structure, which wasn't relaxed in that state.", "A distortion would probably widen the gap.", "The search can miss a lower state, and doesn't try orders of the charges or orbitals that need a larger cell.", "The gap is from a k-mesh of 100 points, and changes by under 1% on one of 273.", "The remaining notes are on the crystal's structure and ground state.", "The crystal lies 57 meV per atom above another structure of this formula, one built by analogy with a form of TlV₄O₈, in space group I4/m.", "The magnetic order is undecided, since the lowest states are too close to rank with confidence.", "The ground state's Fermi level lies about 0.6 eV above a gap of about 1.0 eV, with 1 electron between them for every 13 atoms.", "The crystal comes out as a metal with its U, which suits insulators: a U favours moments, and an order of charges or orbitals that would open a gap can be missed."]}, "run_times": {"this_property": ["HSE06 single point (13 atoms, 100 k-points, spin-polarised): 42 s on 16 vCPUs (Intel Xeon).", "HSE06 search for a lower state of the electrons (13 atoms, 100 k-points, spin-polarised): 11 min on 16 vCPUs (Intel Xeon).", "HSE06 single point with a search for the band edges (13 atoms, 100 k-points, spin-polarised): 51 s on 16 vCPUs (Intel Xeon).", "HSE06 single point with a search for the band edges, on a denser k-mesh (13 atoms, 273 k-points, spin-polarised): 3.6 min on 16 vCPUs (Intel Xeon).", "Together these used 4.4 vCPU-hours."]}}